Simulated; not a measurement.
{"step": "N–H + H′₂ → N–H′ + HH′", "site": "a dangling bond on N, backed by two Si", "place": "2.4 Å into the amorphous Si₃N₄ from interface 2, the N face, (000-1), of Al₀.₂₅Ga₀.₇₅N under Si₃N₄", "stack": "Si₃N₄ on the polar faces of Al₀.₂₅Ga₀.₇₅N", "series": ["the step X–H + H′₂ → X–H′ + HH′ (X is the site's own atom), at the dangling bonds in a stack of Si₃N₄ on the polar faces of Al₀.₂₅Ga₀.₇₅N", "X–H + H′₂ → X–H′ + HH′ (X is the site's own atom), at the dangling bond that H176 leaves in a stack of Si₃N₄ on the polar faces of Al₀.₂₅Ga₀.₇₅N, and in stacks of the same bonding, by the channel's share of Al"], "model": "The clean cell has 292 atoms and is 11.5 × 11.5 Å in the plane. It repeats 12 Å of Al₀.₂₅Ga₀.₇₅N and 11 Å of amorphous Si₃N₄, with no vacuum. In the plane the Al₀.₂₅Ga₀.₇₅N has r²SCAN's lattice constant of GaN (a = 3.184 Å). About a quarter of each plane's cations are Al, at random, but its band edges are an ordered alloy's. The film is one small network of about 3.0 g/cm³, which stands in for the glass. 10% of its atoms are H, which its band edges and permittivity leave out. Interface 1 has ten Ga–N and three Al–N bonds to the film. Interface 2 has seven N–Si bonds to the film, with three threefold N atoms left unbonded to it. Both faces' bonding was chosen by counting electrons, to fill every bond and to offset the crystal's polarisation. In r²SCAN the highest filled level, which lies mostly on N in the film, is 0.5 eV over the channel's valence edge. The cell has one twofold N atom, five fourfold N atoms and one fivefold Si atom. The cell has the bonds of a model of Si₃N₄ on the polar faces of GaN. That is one of 48 networks that were annealed by switching bonds under a model of springs, with 21 H atoms on chosen sorts of site. The learned potential PET-MAD relaxed the lowest, and r²SCAN chose among eight for a low energy, a clean gap, a small field in the channel and a usual density. The cell was aged until 47 anneals and pushes with PET-MAD proposed nothing that r²SCAN put 0.01 eV lower. r²SCAN then relaxed its atoms and its period. A real interface has many local structures, and this is only one.", "method": "Plane-wave PAW DFT in our DFT code, with waves that fade out about a cutoff of 510 eV and end at 561, the one k-point (¼, ¼, ¼) and 0.01 eV of Gaussian smearing. A model of springs sketched routes for this step, with its possible partners and the sides from which they meet. PET-MAD and another learned potential followed those, and proposed 2 routes. The meta-GGA r²SCAN took a single point at each one's top, and relaxed the ends of each, with all atoms free in a fixed lattice. It ran a climbing-image nudged elastic band of five inner images on 2 of them, and the one with about the lowest top is given, with a preference for the named bonds and for low ends. The screened hybrid HSE06 then relaxed that route's ends and band again. The values in the double range-separated hybrid HISS are single points on HSE06's structures. The values in r²SCAN+rVV10 and the GGA RPBE are single points on r²SCAN's structures. The periodic images of each stage's fitted dipole are removed by this study's own model of layered dielectrics. Every functional's start, top and end were solved with a search for lower electronic states. This is one step at one site of one model, and another mechanism can be lower. The energies have no vibrations, tunnelling or temperature.", "known_errors": "Against 10 measured activation energies of H₂'s reaction with dangling bonds and of the H's loss, with zero-point terms, HSE06 was 0.35 eV off on average (16% of their size). That missed our marks, but beat predicting no change between like cases. The others' mean misses were: HISS 0.36 eV (17%), r²SCAN 0.39 eV (18%). At the Si and Ge of a channel, its barriers counted from H₂ in the gas were on average 0.33 eV too low (21%), and its energies to free an H atom 0.48 eV too high (18%). Some of the measured barriers count from H₂ dissolved in the oxide, which could move that first error by 0.1 eV (6%) either way. Those are all in Si, SiGe, SiC or SiO₂, and no other material's, passivant's or step's energy was checked. In 162 cases drawn at random, a wider search from another seed found a top over 0.1 eV lower in r²SCAN for 11, by up to 1.05 eV (65% of its barrier). In 124 cases, VASP's r²SCAN barrier on the same structures differed by 0.01 eV on average (0.9%).", "notes": ["In HSE06 and r²SCAN the program warned that an end may lie above its minimum, which would make the barrier from it too low.", "In HSE06 the path passes a well of at least 0.93 eV, so it is more than one step, and only one of its tops was climbed.", "In HSE06 the path dips at least 0.32 eV under its end on that side of the top, so the barrier from that dip is higher.", "In r²SCAN the path passes a well of at least 1.22 eV, so it is more than one step, and only one of its tops was climbed.", "In r²SCAN the path dips at least 0.34 eV under its end on that side of the top, so the barrier from that dip is higher."], "conventions": "The reaction energy is the end's less the start's. Each is this route's own local minimum, with the reactants or the products side by side, and their lowest form can lie well under it. Atoms keep their numbers in the clean stack, but for added ones and the site's own H, which follow those, and z runs across the layers. Each near atom is given in one periodic image, so a bond may cross the cell's edge. An IAO charge is an atom's charge in our DFT code's intrinsic atomic orbitals.", "bonds_in_HSE06": {"broken": ["N175–H293", "H294–H295"], "formed": ["N175–H294", "H293–H295"]}, "barrier_eV": {"HSE06": 1.13, "HISS": 1.24, "r²SCAN": 1.16, "r²SCAN+rVV10": 1.18, "RPBE": 1.15}, "reverse_barrier_eV": {"HSE06": 1.13, "HISS": 1.24, "r²SCAN": 1.16, "r²SCAN+rVV10": 1.18, "RPBE": 1.15}, "reaction_energy_eV": {"HSE06": 0.0, "HISS": 0.0, "r²SCAN": 0.0, "r²SCAN+rVV10": 0.0, "RPBE": 0.0}, "eV over the neutral passivated site alone and H₂ in the gas": {"start": {"HSE06": 0.41, "HISS": 0.33, "r²SCAN": 0.35, "r²SCAN+rVV10": 0.24, "RPBE": 0.78}, "top": {"HSE06": 1.54, "HISS": 1.57, "r²SCAN": 1.52, "r²SCAN+rVV10": 1.42, "RPBE": 1.93}, "end": {"HSE06": 0.41, "HISS": 0.33, "r²SCAN": 0.35, "r²SCAN+rVV10": 0.24, "RPBE": 0.78}}, "agreement_of_the_functionals": {"spread_of_the_barrier": "0.11 eV, or 10% of HSE06's barrier", "all_give_the_reaction_energy_one_sign": true}, "paths": {"HSE06": {"distance_along_it_angstrom": [0.0, 2.38, 4.02, 5.16, 6.52, 8.21, 9.92], "uncorrected_energy_eV": [0.0, 1.13, -0.32, 0.04, 0.61, 0.45, 0.0], "lengths_angstrom": {"N175–H293": [1.02, 1.04, 1.01, 1.01, 1.94, 2.97, 2.99], "N175–H294": [2.99, 1.37, 1.0, 1.02, 1.03, 1.02, 1.02], "H293–H295": [3.07, 2.33, 2.03, 1.56, 0.76, 0.76, 0.76], "H294–H295": [0.76, 0.94, 2.01, 2.7, 2.92, 3.34, 3.07]}}, "r²SCAN": {"distance_along_it_angstrom": [0.0, 1.21, 2.51, 4.6, 6.17, 8.31, 10.24], "uncorrected_energy_eV": [0.0, 0.25, 1.16, -0.34, 0.87, 0.31, 0.0], "lengths_angstrom": {"N175–H293": [1.02, 1.02, 1.04, 1.0, 1.23, 2.89, 2.99], "N175–H294": [2.99, 2.25, 1.37, 1.01, 1.03, 1.03, 1.02], "H293–H295": [3.05, 2.52, 2.33, 1.78, 1.1, 0.75, 0.76], "H294–H295": [0.76, 0.75, 0.95, 2.36, 2.66, 3.62, 3.05]}}}, "hydrogen's_vibrations_in_r²SCAN": {"moving_atoms_with_all_others_held": ["H293", "H294", "H295"], "harmonic_modes_per_cm": {"start": [335, 361, 634, 695, 790, 821, 1249, 3267, 4103], "top": ["735i", 734, 1026, 1060, 1296, 1411, 1568, 1843, 2908], "end": [336, 362, 634, 694, 792, 821, 1250, 3266, 4103]}, "zero_point_energy_to_add_eV": {"barrier": {"H": -0.025, "D": -0.018}, "reverse_barrier": {"H": -0.025, "D": -0.018}, "reaction_energy": {"H": 0.0, "D": 0.0}}}, "rates": {"about": "Estimates as (kT/h) exp(−barrier/kT), with any zero-point term above, and with no entropy or tunnelling. They are for atoms that already lie as at that end, so the supply of a reactant isn't in them. A barrier under 0.15 eV has none, nor has a path with no top between its ends, or an end that is held or that lies over a dip. The isotope ratio is from the harmonic partition functions of the modes above. An error of 0.1 eV is a factor of 18 at 125 °C, and of 6 at 400 °C.", "forward at 125 °C": {"log10_per_second": {"HSE06": -1.1, "HISS": -2.5, "r²SCAN": -1.4, "r²SCAN+rVV10": -1.7, "RPBE": -1.3}, "spread_in_decades": 1.4, "rate_over_that_with_D_for_every_moving_H": 2.1}, "forward at 400 °C": {"log10_per_second": {"HSE06": 4.9, "HISS": 4.1, "r²SCAN": 4.6, "r²SCAN+rVV10": 4.5, "RPBE": 4.7}, "spread_in_decades": 0.8, "rate_over_that_with_D_for_every_moving_H": 2.0}}, "electrons_in_HSE06": {"gap of Al₀.₂₅Ga₀.₇₅N, eV": 3.72, "start": {"iao_charges": {"H293": 0.29, "H294": -0.06, "H295": 0.06, "N175": -0.99}}, "top": {"iao_charges": {"H293": 0.3, "H294": 0.19, "H295": -0.16, "N175": -0.92}}, "end": {"iao_charges": {"H293": -0.06, "H294": 0.29, "H295": 0.06, "N175": -0.99}}}, "ends_in_HSE06": {"start": [{"atom": "H293", "bonds_angstrom": {"N175": 1.018}}, {"atom": "H294", "bonds_angstrom": {"H295": 0.756}}, {"atom": "H295", "bonds_angstrom": {"H294": 0.756}}, {"atom": "N175", "bonds_angstrom": {"H293": 1.018, "Si209": 1.795, "Si224": 1.857}, "bond_angles_degrees": [105.0, 107.2, 137.2]}], "end": [{"atom": "H293", "bonds_angstrom": {"H295": 0.756}}, {"atom": "H294", "bonds_angstrom": {"N175": 1.018}}, {"atom": "H295", "bonds_angstrom": {"H293": 0.756}}, {"atom": "N175", "bonds_angstrom": {"H294": 1.018, "Si209": 1.795, "Si224": 1.856}, "bond_angles_degrees": [105.0, 107.2, 137.2]}]}, "near_atoms_in_HSE06_angstrom": {"start": {"H295": [-0.41, 1.19, 0.85], "H294": [-0.58, 0.58, 0.43], "Si216": [0.6, 0.53, -1.73], "H164": [0.76, -0.85, 1.51], "N256": [2.02, 0.36, -0.63], "N175": [-0.43, -2.17, -0.74], "H293": [-1.0, -1.33, -0.81], "N171": [-1.15, 0.37, -1.8], "H172": [-1.51, 1.16, -1.27], "N6": [0.7, -0.84, 2.53], "H162": [-2.37, -0.07, 1.49], "N292": [0.58, 2.26, -1.77], "Al22": [-0.58, 0.44, 3.12], "Si224": [0.48, -2.27, -2.35], "N1": [-0.22, 2.15, 2.68], "N15": [-2.34, -0.06, 2.52], "Si209": [-1.29, -3.3, 0.36], "Si207": [-2.51, -0.25, -2.68], "N260": [-2.71, -1.76, -1.97], "N288": [1.44, -3.67, -2.0], "Si233": [-2.04, -3.02, -2.9], "N254": [-0.35, -4.71, 0.05], "Si190": [0.0, -4.88, -1.66]}, "top, those over 0.1 Å from the start": {"H295": [0.0, 0.0, 0.0], "H294": [-0.1, -0.91, -0.19], "Si216": [0.54, 0.5, -1.57], "N256": [2.14, 0.42, -0.64], "H293": [-1.33, -1.59, -1.04], "N171": [-1.2, 0.43, -1.96]}, "end, those over 0.1 Å from the start": {"H294": [-1.0, -1.33, -0.81], "H293": [-0.58, 0.58, 0.43]}}, "other_routes_in_r²SCAN": ["Its top lies 0.00 eV over the given one's, and in it N175–Si224 also breaks, N175–H293 doesn't change as named, Si216–H295 also forms, Si224–N239 also forms and H293–H295 doesn't change as named."], "in_a_second_code_eV": {"about": "r²SCAN single points on the same structures, over the start and uncorrected.", "VASP 6.6.1": {"top": 1.17, "end": 0.0}, "our DFT code": {"top": 1.16, "end": 0.0}}, "run_times": ["r²SCAN relaxation in our DFT code (292 atoms): 58 s on 16 vCPUs (AMD EPYC).", "r²SCAN single point with a search for lower states in our DFT code (292 atoms): 137 s on 16 vCPUs (AMD EPYC).", "searches for saddles and their ends with a learned potential, and not DFT (294 atoms): 54 s on one shared H100.", "r²SCAN single point in our DFT code, 2 runs (294 atoms): 42 to 91 s each on 16 vCPUs (AMD EPYC, Intel Xeon).", "r²SCAN relaxation of a reaction's end in our DFT code, 2 runs (294 atoms): 161 to 174 s each on 16 vCPUs (AMD EPYC, AMD EPYC 9755).", "search of the reaction's routes with the learned potential PET-MAD (294 atoms): 1,187 s on 16 vCPUs (Intel Xeon).", "r²SCAN relaxation of a reaction's end in our DFT code, 4 runs (294 atoms): 9 to 12 s each on one H100.", "r²SCAN elastic band in our DFT code, 2 runs (294 atoms): 51 to 59 s each on one H100.", "r²SCAN single point with a search for lower states in our DFT code, 3 runs (294 atoms): 11 to 12 s each on one H100.", "HSE06 relaxation in our DFT code (292 atoms): 342 s on 16 vCPUs (AMD EPYC).", "HSE06 single point with a search for lower states in our DFT code (292 atoms): 37 s on one H200.", "HSE06 relaxation of a reaction's end in our DFT code, 2 runs (294 atoms): 15 to 17 s each on one H100.", "HSE06 elastic band in our DFT code (294 atoms): 141 s on one H100.", "HSE06 single point with a search for lower states in our DFT code, 3 runs (294 atoms): 35 to 36 s each on one H100.", "HISS single point with a search for lower states in our DFT code, 3 runs (294 atoms): 50 s each on one H100.", "HISS single point with a search for lower states in our DFT code (292 atoms): 59 s on one H200.", "RPBE single point with a search for lower states in our DFT code, 3 runs (294 atoms): 11 s each on one H100.", "RPBE single point with a search for lower states in our DFT code (292 atoms): 109 s on 16 vCPUs (AMD EPYC).", "r²SCAN+rVV10 single point with a search for lower states in our DFT code, 3 runs (294 atoms): 12 s each on one H100.", "r²SCAN+rVV10 single point with a search for lower states in our DFT code (292 atoms): 242 s on 16 vCPUs (Intel Xeon).", "r²SCAN displacements of hydrogen in our DFT code, 3 runs (294 atoms): 819 to 864 s each on 16 vCPUs (AMD EPYC 9755, Intel Xeon 6975P-C)."]}